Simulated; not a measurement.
{"formula": "KLu2CuS4", "space_group": "Cmcm", "property": "Bader charges", "method": {"name": "r²SCAN, with Bader's analysis of the density", "program": "our DFT code", "known_error": "In our tests on over 100 crystals, our DFT code's and VASP's mean charges of an element differed by 0.01 e in the median, and by about 0.3 e at most, in perchlorates, where our DFT code's match a calculation with all the electrons."}, "notes": ["Sites are numbered by element in the order of the structure's list, and are given only where an element's atoms differ by 0.05 e or more.", "A Bader charge is not an oxidation state: in a salt it's usually smaller, and in an alloy it also counts how the atoms share the space.", "Our own script averages the atoms' charges, and gives any maximum of the density on a bond between two like atoms of a non-metal or metalloid to those atoms.", "The remaining notes are on the crystal's structure and ground state.", "r²SCAN puts Cu's and Ag's filled d levels too high, so such a compound's gap is typically 0.6 to 1.1 eV too narrow, and can close."], "structure": {"cell": {"a": 3.88, "b": 13.219, "c": 13.51}, "sites": [["K", "4c", 0, 0.1103, 0.25], ["Lu", "8f", 0, 0.3659, 0.0633], ["Cu", "4c", 0, 0.8364, 0.25], ["S", "4a", 0, 0, 0], ["S", "4c", 0, 0.4312, 0.25], ["S", "8f", 0, 0.2629, 0.609]], "relaxed_in": "r²SCAN", "starting_structure": "a calculated one, made by putting other elements into a structure from the Materials Project or the Crystallography Open Database and relaxing it with the learned potential PET-OMat"}, "values": {"mean_charges_e": {"K": 0.82, "Lu": 1.99, "Cu": 0.44, "S": -1.31}, "charges_of_unlike_sites_e": {"S1": -1.41, "S2": -1.21, "S3": -1.31}, "mean_basin_volumes_Å3": {"K": 19.2, "Lu": 13.8, "Cu": 13.0, "S": 28.3}}, "ground_state": {"method": "r²SCAN", "program": "our DFT code", "energy_above_hull_meV_per_atom": 0, "magnetic_order": "none"}, "run_times": {"this_property": ["Our DFT code, r²SCAN single point with Bader charges (16 atoms, 180 k-points): 25 s on 16 vCPUs (Intel Xeon)."]}}